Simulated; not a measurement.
{"formula": "MgMnV(PO4)2F2", "space_group": "P1", "property": "Bader charges", "method": {"name": "r²SCAN+U (U = 1.7 eV on Mn and 1 eV on V), with Bader's analysis of the density", "program": "our DFT code", "known_error": "In our tests on over 100 crystals, our DFT code's and VASP's mean charges of an element differed by 0.01 e in the median, and by about 0.3 e at most, in perchlorates, where our DFT code's match a calculation with all the electrons."}, "notes": ["Sites are numbered by element in the order of the structure's list, and are given only where an element's atoms differ by 0.05 e or more.", "A Bader charge is not an oxidation state: in a salt it's usually smaller, and in an alloy it also counts how the atoms share the space.", "Our own script averages the atoms' charges, and gives any maximum of the density on a bond between two like atoms of a non-metal or metalloid to those atoms.", "The remaining notes are on the crystal's structure and ground state.", "In our tests on oxides, the gap in r²SCAN with a U missed measured ones by 0.5 eV on average, and was about as often too wide as too narrow.", "r²SCAN+U can choose the wrong magnetic order, or give one to a crystal that really has none."], "values": {"mean_charges_e": {"Mg": 1.78, "Mn": 1.97, "V": 2.07, "P": 3.89, "O": -1.51, "F": -0.77}, "charges_of_unlike_sites_e": {"O1": -1.57, "O2": -1.47, "O3": -1.42, "O4": -1.49, "O5": -1.48, "O6": -1.52, "O7": -1.55, "O8": -1.56, "F1": -0.82, "F2": -0.72}, "mean_basin_volumes_Å3": {"Mg": 5.0, "Mn": 8.0, "V": 7.8, "P": 2.8, "O": 15.3, "F": 13.8}}, "structure": {"cell": {"a": 5.201, "b": 5.268, "c": 7.288, "alpha": 110, "beta": 104.38, "gamma": 97.52}, "sites": [["Mg", "1a", 0, 0, 0], ["Mn", "1a", 0.6005, 0.9441, 0.346], ["V", "1a", 0.0887, 0.433, 0.8224], ["P", "1a", 0.5346, 0.571, 0.5993], ["P", "1a", 0.6379, 0.3192, 0.0753], ["O", "1a", 0.3257, 0.2278, 0.9755], ["O", "1a", 0.3813, 0.5906, 0.7557], ["O", "1a", 0.455, 0.7752, 0.5], ["O", "1a", 0.4623, 0.2745, 0.4367], ["O", "1a", 0.7291, 0.6212, 0.2226], ["O", "1a", 0.7399, 0.1127, 0.1725], ["O", "1a", 0.7948, 0.2718, 0.9156], ["O", "1a", 0.8433, 0.6671, 0.7273], ["F", "1a", 0.2008, 0.7604, 0.088], ["F", "1a", 0.9712, 0.1202, 0.5791]], "relaxed_in": "r²SCAN+U (U = 1.7 eV on Mn and 1 eV on V)", "starting_structure": "a calculated one from the Materials Project"}, "ground_state": {"method": "r²SCAN+U", "program": "our DFT code", "energy_above_hull_meV_per_atom": 66, "magnetic_order": "antiferromagnetic"}, "notes_on_the_results": {"notes": ["The remaining notes are on the crystal's structure and ground state.", "Another structure of this formula, one from the Materials Project in space group P-1, lies 11 meV per atom below the crystal."]}, "run_times": {"this_property": ["Our DFT code, r²SCAN+U single point with Bader charges (30 atoms, 144 k-points, spin-polarised): 3.3 min on 16 vCPUs (AMD EPYC)."]}}